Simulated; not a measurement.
{"formula": "Fe4Zn9", "space_group": "I-43m", "property": "relaxed structure and formation energy", "method": {"name": "r²SCAN", "program": "dft", "known_error": "On magnetic metals in our tests, it missed measured formation enthalpies by 0.08 eV per atom and volumes by 2% on average. Its competing phases and elements may have used any of our builds. Put on one zero, their energies agreed within 0.13 meV per atom in nine of ten, but about one magnetic run in fifty ended in another state."}, "notes": ["A learned potential took the relaxation's first steps, and DFT finished it. No distortion of lower symmetry was looked for, except any that an order of spins or orbitals brings, so the crystal may be unstable against one.", "The hull is built from a list of measured and predicted phases of these elements, in the same method. Most of those were relaxed by a learned potential and then loosely by DFT, which in a few left the potential's cell as it was.", "In our tests the cohesive energies of 22 transition metals missed by 0.4 eV per atom on average, and a compound carries its elements' errors in proportion.", "The states at the Fermi level are averaged over about 0.1 eV.", "A label such as Fe1 counts that element's sites, in the structure's order.", "The formation energy is relative to ferromagnetic bcc Fe and hcp Zn.", "Our list of phases has no other structure of this formula, so none was compared.", "The relaxed crystal is itself among the listed phases, one from the Materials Project.", "r²SCAN puts the magnetic metals Cr, Fe and Co too low in energy beside many of their compounds, so one that has been made can seem unstable, most of all where that element is among its competing phases. In our tests, the formation energies of CoSb, Co₂P, Zr₂Co, HfCo₂, FeGe, FeSi and Cr₃Si lay about 0.1 to 0.2 eV per atom above measured ones, but those of Pt's alloys with Cr or Fe (CrPt₃, FePt, FePt₃ and Fe₃Pt) lay about as far below.", "r²SCAN can give a metal moments that are too large, or that the real one lacks, and can choose the wrong order."], "structure": {"cell": {"a": 8.881}, "sites": [["Fe", "8c", 0.1047, 0.1047, 0.1047], ["Fe", "8c", 0.3393, 0.3393, 0.3393], ["Zn", "12e", 0.3568, 0, 0], ["Zn", "24g", 0.1948, 0.1948, 0.5528]], "relaxed_in": "r²SCAN", "before_relaxation": {"source": "a calculated one from the Materials Project", "space_group": "I-43m", "cell": {"a": 8.886}, "sites": [["Fe", "8c", 0.1044, 0.1044, 0.1044], ["Fe", "8c", 0.3394, 0.3394, 0.3394], ["Zn", "12e", 0.357, 0, 0], ["Zn", "24g", 0.195, 0.195, 0.5534]]}}, "values": {"formation_energy_eV_per_atom": -0.03, "energy_above_hull_meV_per_atom": 0, "cohesive_energy_eV_per_atom": 2.48, "band_gap_eV": 0.0, "states_at_fermi_level_per_eV_per_atom": 0.31, "unenhanced_sommerfeld_coefficient_mJ_per_K2_per_mol_of_atoms": 0.74, "density_g_per_cm3": 7.7, "volume_Å3_per_atom": 13.47, "magnetic_order": "ferromagnetic", "kind_of_order_is_decided_in_this_method": true, "net_moment_μB_per_formula_unit": 10.42, "dimensions_of_bonding": 3, "is_polar": false, "nearest_neighbours_Å": {"Fe–Fe": 2.46, "Zn–Zn": 2.54, "Fe–Zn": 2.56}, "neighbours": {"Fe1": "6 Fe (3 at 2.46 and 3 at 2.63 Å) and 6 Zn (3 at 2.56 and 3 at 2.60 Å) [icosahedron]", "Fe2": "3 Fe at 2.46 Å and 9 Zn (3 at 2.58, 3 at 2.62 and 3 at 2.67 Å) [icosahedron]", "Zn1": "9 Zn at 2.54 to 3.00 Å and 4 Fe (2 at 2.60 and 2 at 2.67 Å)", "Zn2": "3 Fe (1 at 2.56, 1 at 2.58 and 1 at 2.62 Å) and 8 Zn at 2.57 to 3.00 Å"}, "lowest_mixture_of_other_formulas": [{"formula": "FeZn2", "space_group": "Cmcm", "share_of_atoms": 0.692, "formation_energy_eV_per_atom": -0.021, "structure_is_from": "OQMD"}, {"formula": "FeZn3", "space_group": "Pm-3m", "share_of_atoms": 0.308, "formation_energy_eV_per_atom": -0.023, "structure_is_by_analogy": true}], "energy_above_that_mixture_meV_per_atom": -8}, "run_times": {"relaxation_and_ground_state": ["The learned potential PET-OMat, first guess at the structure, which DFT may not use (26 atoms): 7 s on 4 vCPUs (Intel Xeon).", "r²SCAN single point, 14 runs: from 15 s (26 atoms, 3×3×3 k-mesh, spin-polarised) to 3.4 min (52 atoms, 108 k-points, spin-polarised, light settings) on 4 vCPUs, summing to 19 min.", "r²SCAN single point, 2 runs (52 atoms, 108 k-points, spin-polarised, light settings): 4 to 5 s each on one H100 GPU.", "r²SCAN single point (52 atoms, 128 k-points, spin-polarised): 4.2 min on 16 vCPUs (AMD EPYC).", "r²SCAN relaxation, 2 runs (spin-polarised): 1.9 min (26 atoms, 5×5×5 k-mesh, 5 steps) and 2.0 min (52 atoms, 54 k-points, 4 steps) on 4 vCPUs (Intel Xeon 6975P-C).", "r²SCAN relaxation (52 atoms, 63 k-points, spin-polarised, 5 steps): 2.4 min on 16 vCPUs (AMD EPYC).", "r²SCAN relaxation (26 atoms, 5×5×5 k-mesh, spin-polarised, 6 steps): 6 s on one H100 GPU.", "r²SCAN single point with band energies (26 atoms, 256 k-points, bands at 47 k-points, spin-polarised): 5 s on one H100 GPU.", "Together these used 3.3 vCPU-hours and 21 s of an H100."]}}